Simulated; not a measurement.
{"formula": "Tl4PbSe3", "space_group": "I4/mcm", "property": "band gap", "method": {"name": "HSE06, without phonons or spin–orbit coupling, but for the values that name the coupling", "program": "dft"}, "notes": ["The change that spin–orbit coupling makes to the gap is from HSE06 made self-consistent with it.", "In our tests on 16 gaps under 4 eV, HSE06 with the coupling was 0.2 eV narrower than measured on average, and it can be 1 eV narrower in an ionic crystal.", "The remaining notes are on the crystal's structure and ground state.", "A real form can lie above another if it is made at high pressure or temperature. DFT can also misrank two forms, as r²SCAN puts rutile above anatase, and hcp Co above bcc."], "caution": "Some of these results are doubtful; see the notes after them.", "structure": {"cell": {"a": 8.469, "c": 12.605}, "sites": [["Tl", "16l", 0.1483, 0.6483, 0.1572], ["Pb", "4c", 0, 0, 0], ["Se", "4a", 0, 0, 0.25], ["Se", "8h", 0.3349, 0.8349, 0]], "relaxed_in": "r²SCAN+rVV10", "starting_structure": "a calculated one from the Materials Project"}, "values": {"band_gap_eV": 0.07, "gap_type": "direct", "valence_top_at": "Γ", "conduction_bottom_at": "Γ", "least_direct_gap_eV": 0.07, "band_gap_with_spin_orbit_eV": 0.0}, "measured": ["Measured on Tl4PbSe3 (tetragonal, P4/ncc): band gap 0.34 eV (single crystal, ellipsometry / UV-vis diffuse reflectance)."], "ground_state": {"method": "r²SCAN+rVV10", "program": "dft", "energy_above_hull_meV_per_atom": 8, "band_gap_eV": 0.06, "band_gap_with_spin_orbit_eV": 0.0, "magnetic_order": "none"}, "notes_on_the_results": {"notes": ["With the coupling, any gap is under 0.05 eV.", "The remaining notes are on the crystal's structure and ground state.", "The crystal lies 8 meV per atom above another structure of this formula, one from the Materials Project in space group P4/ncc."], "on_the_method": {"known_error": "In our tests on 27 semiconductors to which it gave under 1 eV, HSE06 missed the measured gap by 0.2 eV on average."}}, "run_times": {"this_property": ["HSE06 single point with band energies, 11 runs (16 atoms): from 56 s (2×2×2 k-mesh, bands at 1 k-point) to 5.2 min (75 k-points, bands at 3 k-points) on 16 vCPUs, summing to 23 min.", "HSE06+SOC single point with band energies (16 atoms, 3×3×3 k-mesh, bands at 2 k-points): 7.2 min on 16 vCPUs (AMD EPYC).", "Together these used 8.0 vCPU-hours."]}}